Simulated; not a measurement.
{"formula": "CeAg2UO2Te2", "space_group": "P4mm", "property": "relaxed structure and formation energy", "method": {"name": "r²SCAN", "program": "dft", "known_error": "On compounds of Pa to Cm in our tests, with or without rVV10, it missed over 50 measured formation enthalpies by 0.07 to 0.08 eV per atom and 147 volumes by 2.2% on average."}, "notes": ["A learned potential took the relaxation's first steps, and DFT finished it. No distortion of lower symmetry was looked for, except any that an order of spins or orbitals brings, so the crystal may be unstable against one.", "The values with spin–orbit coupling rest on a further run, with no atom moved and the spins started along c. All the others leave it out. With Pa to Cm we haven't tested the coupling's effect on the formation energy against measurement, and it can differ much between functionals and between programs.", "The hull is built from a list of measured and predicted phases of these elements, in the same method. Most of those were relaxed by a learned potential and then loosely by DFT, which in a few left the potential's cell as it was.", "In our tests the cohesive energies of 22 transition metals missed by 0.4 eV per atom on average, and a compound carries its elements' errors in proportion.", "In our tests the cohesive energies of Th to Cm missed by up to 1 eV per atom.", "A label such as Te1 counts that element's sites, in the structure's order.", "Our list of phases has no other structure of this formula, so none was compared.", "r²SCAN leaves the 4f electron of trivalent Ce at the Fermi level, which can make an insulator a metal. A partly filled 4f shell has several states in r²SCAN, and a calculation can end in one that is up to 0.1 eV per atom above the lowest.", "A partly filled 5f shell has several states in r²SCAN, and a calculation can end in one that is up to 0.1 eV per atom above the lowest, with another gap and another ranking of the magnetic orders. In our tests, r²SCAN's volumes for metals with moments on uranium ran from 4% too small to 7% too large.", "The moments on uranium are the spins alone, without the orbital moment, which opposes the spin and is usually as large or larger. The real moments on uranium, and their order, may be quite different, and in many such metals they vanish.", "Uranium has no stable isotope, so this crystal is radioactive.", "r²SCAN can choose the wrong magnetic order, or give one to a crystal that really has none.", "The moment on Ce is the spin alone, without the orbital moment, which opposes the spin and is usually larger."], "caution": "Some of these results are doubtful; see the notes after them.", "structure": {"cell": {"a": 4.158, "c": 10.011}, "sites": [["Ag", "2c", 0.5, 0, 0], ["Ce", "1a", 0, 0, 0.3857], ["U", "1b", 0.5, 0.5, 0.6203], ["O", "2c", 0.5, 0, 0.5053], ["Te", "1a", 0, 0, 0.7977], ["Te", "1b", 0.5, 0.5, 0.2043]], "relaxed_in": "r²SCAN", "before_relaxation": {"source": "a calculated one from the Open Quantum Materials Database", "space_group": "P4mm", "cell": {"a": 4.188, "c": 10.015}, "sites": [["Ag", "2c", 0.5, 0, 0], ["Ce", "1a", 0, 0, 0.3791], ["U", "1b", 0.5, 0.5, 0.6174], ["O", "2c", 0.5, 0, 0.5032], ["Te", "1a", 0, 0, 0.7974], ["Te", "1b", 0.5, 0.5, 0.203]]}}, "values": {"formation_energy_eV_per_atom": -1.88, "energy_above_hull_meV_per_atom": 79, "cohesive_energy_eV_per_atom": 5.05, "band_gap_eV": 0.06, "gap_is_direct": false, "least_direct_gap_eV": 0.33, "density_g_per_cm3": 8.45, "volume_Å3_per_atom": 21.63, "magnetic_order": "ferromagnetic", "kind_of_order_is_decided_in_this_method": false, "net_moment_μB_per_formula_unit": 4.0, "formation_energy_with_spin_orbit_eV_per_atom": -1.862, "band_gap_with_spin_orbit_eV": 0.0, "dimensions_of_bonding": 3, "is_polar": true, "nearest_neighbours_Å": {"U–O": 2.38, "Ce–O": 2.4, "Ag–Te": 2.9}, "neighbours": {"Ag": "4 Te (2 at 2.90 and 2 at 2.92 Å) and 4 Ag at 2.94 Å [AgTe₄ tetrahedron, angles 91 to 119°]", "Ce": "4 O at 2.40 Å and 4 Te at 3.46 Å [CeO₄Te₄ square antiprism; 1 more Te at 4.12 Å]", "U": "4 O at 2.38 Å and 4 Te at 3.43 Å [UO₄Te₄ square antiprism; 1 more Te at 4.16 Å]", "O": "2 U at 2.38 Å and 2 Ce at 2.40 Å", "Te1": "4 Ag at 2.90 Å and 4 U at 3.43 Å", "Te2": "4 Ag at 2.92 Å and 4 Ce at 3.46 Å"}, "shortest_distances_of_other_pairs_Å": {"Ce–U": 3.76}, "lowest_mixture_of_other_formulas": [{"formula": "UO2", "space_group": "Cmce", "share_of_atoms": 0.375, "formation_energy_eV_per_atom": -3.691, "structure_is_from": "our own calculations"}, {"formula": "Ce10Te19", "space_group": "P4_2/n", "share_of_atoms": 0.362, "formation_energy_eV_per_atom": -1.575, "structure_is_from": "the Materials Project"}, {"formula": "Ag", "share_of_atoms": 0.225}, {"formula": "Ag2Te", "space_group": "P2_1/c", "share_of_atoms": 0.037, "formation_energy_eV_per_atom": -0.103, "structure_is_from": "our own calculations"}], "energy_above_that_mixture_meV_per_atom": 79}, "notes_on_the_results": {"notes": ["Opposed spins lay about as low or lower in the rougher runs, and that order may not have been relaxed in the structure by which parallel spins then gained, so the kind of order isn't decided.", "Through its 4 Te, Ag shares edges with 4 Ag, 2 Ce and 2 U, and corners with 4 Ag (Ag–Te–Ag 91°), 4 Ce and 4 U. Through its 4 O and 4 Te, Ce shares faces with 4 Ce, edges with 4 Ag and 4 U, and corners with 8 Ag and 4 Ce. Through its 4 O and 4 Te, U shares faces with 4 U, edges with 4 Ag and 4 Ce, and corners with 8 Ag and 4 U.", "The formation energy is relative to fcc Ag, fcc Ce, α-U, O₂ molecules and trigonal Te.", "A distortion to a lower symmetry strains the crystal by up to 1.0% and shifts atoms by up to 0.03 Å, which is averaged out in the structure that is given. Before that averaging, Ce has 4 O (2 at 2.38 and 2 at 2.42 Å); U has 4 O (2 at 2.36 and 2 at 2.39 Å).", "The band gap is indirect, from A to Γ. Both edges of the gap belong to the majority spin. The least direct gap within one spin lies at Z. r²SCAN puts the filled 5f levels of uranium too high and the empty ones too low, so the real gap may be much wider than r²SCAN's.", "With spin–orbit coupling any gap is at most 0.03 eV."]}, "run_times": {"relaxation_and_ground_state": ["The learned potential PET-OMat, first guess at the structure, which DFT may not use (8 atoms): 11 s on 4 vCPUs (Intel Xeon).", "r²SCAN single point, 16 runs: from 66 s (8 atoms, 196 k-points, light settings) to 11 min (8 atoms, 216 k-points, spin-polarised, light settings) on 4 vCPUs (Intel Xeon), summing to 70 min.", "r²SCAN single point, 8 runs (16 atoms, spin-polarised): from 86 s (108 k-points, light settings) to 23 min (280 k-points) on 16 vCPUs (Intel Xeon), summing to 64 min.", "r²SCAN relaxation, 4 runs (spin-polarised): from 4.3 min (8 atoms, 256 k-points, 8 steps) to 33 min (16 atoms, 60 k-points, 8 steps) on 16 vCPUs (Intel Xeon), summing to 50 min.", "r²SCAN relaxation, with its SCF unconverged (16 atoms, 60 k-points, spin-polarised): 3.7 min on 16 vCPUs (Intel Xeon).", "r²SCAN single point with band energies, 2 runs (8 atoms, 540 k-points, spin-polarised): 6.7 min (bands at 39 k-points) and 7.4 min (bands at 237 k-points) on 16 vCPUs (Intel Xeon).", "r²SCAN single point with band energies (8 atoms, 168 k-points, bands at 18 k-points, spin-polarised): 9.9 min on 4 vCPUs (Intel Xeon).", "r²SCAN+SOC single point with band energies (8 atoms, 168 k-points, bands at 18 k-points): 6.2 min on 16 vCPUs (Intel Xeon).", "Together these used 42 vCPU-hours."]}}